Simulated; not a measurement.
{"formula": "(HNO3)(XeF2)", "space_group": "Pnma", "property": "effective masses", "method": {"name": "r²SCAN+rVV10 without spin–orbit coupling or phonons, as the bare bands' conductivity masses, averaged over each edge's carriers at 300 K", "program": "The DFT code and BoltzTraP2 26.3.1"}, "notes": ["A carrier's mass is the harmonic mean over directions.", "The distance to the next band is the least at one k-point, among the states within 0.1 eV of the edge.", "Spin–orbit coupling on its heavy atoms can change the masses markedly.", "Values are capped at 50 mₑ. A heavier mass is only rough, and the interpolation's noise can make it far too light.", "Coordinates of k are in the reciprocal axes of the conventional cell.", "The remaining notes are on the crystal's structure and ground state.", "In a crystal of molecules, the gap in r²SCAN+rVV10 was typically 35 to 45% narrower than by G₀W₀ in our tests."], "caution": "Some of these results are doubtful; see the notes after them.", "values": {"electron_mass_mₑ": 4.4, "electron_masses_by_direction_mₑ": {"along c": 2.7, "along b": 3.2, "along a": "over 50"}, "electron_density_of_states_mass_mₑ": 5.8, "effective_density_of_conduction_states_at_300_K_per_cm3": 3.5e+20, "conduction_bottom_at": "zone-boundary point k = (0.5, 0, 0.5)", "distance_to_the_next_conduction_band_eV": 0.0, "hole_mass_mₑ": 12, "hole_masses_by_direction_mₑ": {"along a": 5.5, "along c": 31, "along b": 33}, "hole_density_of_states_mass_mₑ": 18, "effective_density_of_valence_states_at_300_K_per_cm3": 2e+21, "valence_top_at": "zone-boundary point k = (0, 0.5, 0.5)", "distance_to_the_next_valence_band_eV": 0.0}, "structure": {"cell": {"a": 17.206, "b": 5.517, "c": 4.696}, "sites": [["Xe", "4c", 0.0832, 0.25, 0.2192], ["N", "4c", 0.3252, 0.25, 0.1868], ["H", "4c", 0.2573, 0.25, 0.5026], ["O", "4c", 0.2673, 0.25, 0.0388], ["O", "4c", 0.3146, 0.25, 0.4751], ["O", "4c", 0.3922, 0.25, 0.1116], ["F", "4c", 0.0103, 0.25, 0.8914], ["F", "4c", 0.1612, 0.25, 0.5537]], "relaxed_in": "r²SCAN+rVV10", "starting_structure": "a measured one from the Crystallography Open Database"}, "ground_state": {"method": "r²SCAN+rVV10", "program": "dft", "energy_above_hull_meV_per_atom": 136, "magnetic_order": "none"}, "notes_on_the_results": {"notes": ["Electrons, whose edge lies at the zone-boundary point k = (0.5, 0, 0.5): 2.68 mₑ along c, 3.17 along b and 1300 along a, with a harmonic mean of 4.35. Their density-of-states mass, with all bands and valleys, is 5.80 mₑ. Two bands meet at the edge, to within 5 meV.", "Two bands meet at the valence top, to within 5 meV.", "The interpolation failed our checks on a uniform k-mesh of 120 points, so these masses are from one of 360, with any finer points near the band edges.", "A check of the slopes at some points suggests that the interpolation makes the holes about 10% too heavy."], "on_the_method": {"known_error": "We have no test on crystals of molecules or on bands as narrow as its electrons' and holes', whose masses depend strongly on the functional, and whose real carriers often hop as small polarons."}}, "run_times": {"this_property": ["r²SCAN+rVV10 single point with band energies, 11 runs (32 atoms, 24 k-points): from 9 s (bands at 33 k-points) to 96 s (bands at 662 k-points) on 16 vCPUs (Intel Xeon), summing to 7.6 min.", "r²SCAN+rVV10 single point with band energies, 2 runs (32 atoms, 24 k-points, bands at 2 k-points): 20 to 22 s each on 4 vCPUs (Intel Xeon).", "BoltzTraP2, band interpolation and Boltzmann transport (32 atoms, 12 bands, 384 irreducible k-points): 5 s on 4 vCPUs (AMD EPYC).", "BoltzTraP2, band interpolation and Boltzmann transport (32 atoms, 12 bands, 1,350 irreducible k-points): 56 s on 32 vCPUs (AMD EPYC).", "Together these used 2.6 vCPU-hours."]}}